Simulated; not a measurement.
{"formula": "Li2CoCl4", "space_group": "P2/m", "property": "band gap and magnetic moments under pressure", "method": {"name": "r²SCAN+U (U = 2.3 eV on Co), from cells of slightly less and more volume with the shape and atoms relaxed, at 0 K", "program": "dft", "known_error": "In our tests of r²SCAN on nine mostly stiff crystals without moments, the gap's dE/d ln V was on average 1.0 eV from the measured one and its dE/dP 7 meV per GPa, though a soft crystal's error per GPa can be many times that, and those tests say nothing of a magnet's slopes."}, "notes": ["The remaining notes are on the crystal's structure and ground state.", "In our tests on five chlorides and bromides, the gap in r²SCAN with a U was up to 1.5 eV too narrow.", "r²SCAN+U can choose the wrong magnetic order, or give one to a crystal that really has none.", "With a U, an order of the d orbitals can distort a crystal far more than it really does."], "caution": "Some of these results are doubtful; see the notes after them.", "values": {"gap_slope_with_pressure_meV_per_GPa": -27.7, "gap_slope_with_log_volume_eV": 0.76, "least_direct_gap_slope_with_log_volume_eV": 1.03, "log_moment_slope_with_log_volume": 0.0, "hydrostatic_bulk_modulus_GPa": 27.3}, "structure": {"cell": {"a": 6.261, "b": 3.597, "c": 6.296, "beta": 109.55}, "sites": [["Li", "1a", 0, 0, 0], ["Li", "1g", 0.5, 0, 0.5], ["Co", "1e", 0.5, 0.5, 0], ["Cl", "2m", 0.2692, 0, 0.7669], ["Cl", "2n", 0.2608, 0.5, 0.2391]], "relaxed_in": "r²SCAN+U (U = 2.3 eV on Co)", "starting_structure": "a calculated one from the Materials Project"}, "ground_state": {"method": "r²SCAN+U", "program": "dft", "energy_above_hull_meV_per_atom": 0, "band_gap_eV": 3.28, "magnetic_order": "antiferromagnetic"}, "notes_on_the_results": {"notes": ["With 2% less and more volume (steps of 0.02 in ln V), and the shape and atoms relaxed, in the same magnetic order, the pressure changes by +0.58 and −0.52 GPa, which is a bulk modulus of 27.3 GPa. Each 1% of volume changes a by 0.38%, b by 0.23% and c by 0.37%, and the angles too.", "The r²SCAN+U gap changes by −16 meV when squeezed and by +15 meV when stretched, so dE/d ln V is 0.76 eV and dE/dP is −27.7 meV per GPa.", "The least direct gap changes by −22 meV when squeezed and by +20 meV when stretched, so its dE/d ln V is 1.03 eV and its dE/dP is −37.8 meV per GPa.", "The integral of the spin density's size, which is 0.43 μB per atom, changes by −0.01% when squeezed and by +0.01% when stretched, so d ln m/d ln V is 0.00.", "A slope of under 1 eV in the volume is within the method's error, so even its sign is unsure.", "The remaining notes are on the crystal's structure and ground state.", "The crystal's structure is within 0.1 Å of space group Cmmm.", "The crystal's relaxation began in space group Cmmm with 7 atoms in the primitive cell, and didn't keep that symmetry."]}, "run_times": {"this_property": ["r²SCAN+U relaxation in a fixed cell, 7 runs (14 atoms, 144 k-points, spin-polarised): from 16 s (1 step) to 32 s (3 steps) on 16 vCPUs (AMD EPYC), summing to 2.5 min.", "r²SCAN+U single point with band energies, 3 runs (14 atoms, 144 k-points, bands at 42 k-points, spin-polarised): 13 to 16 s each on 16 vCPUs (AMD EPYC), summing to 43 s.", "Together these used 51 vCPU-minutes."]}}